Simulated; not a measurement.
{"formula": "MgIn9Bi2", "space_group": "P4/mmm", "property": "relaxed structure and formation energy", "method": {"name": "r²SCAN", "program": "dft", "known_error": "On alloys and other crystals with few anions or none in our tests, it missed measured formation enthalpies by 0.05 eV per atom and volumes by 1.5% on average. Its competing phases and elements may have used any of our builds. Put on one zero, their energies agreed within 0.13 meV per atom in nine of ten, but about one magnetic run in fifty ended in another state."}, "notes": ["A learned potential took the relaxation's first steps, and DFT finished it. No distortion of lower symmetry was looked for, except any that an order of spins or orbitals brings, so the crystal may be unstable against one.", "The hull is built from a list of measured and predicted phases of these elements, in the same method. Most of those were relaxed by a learned potential and then loosely by DFT, which in a few left the potential's cell as it was.", "Without spin–orbit coupling, which lowers free atoms of Tl, Pb, Bi and Po, the cohesive energy is too high.", "The states at the Fermi level are averaged over about 0.1 eV.", "A label such as In1 counts that element's sites, in the structure's order.", "The formation energy is relative to hcp Mg, tetragonal In and rhombohedral Bi.", "Our list of phases has no other structure of this formula, so none was compared."], "values": {"formation_energy_eV_per_atom": 0.019, "energy_above_hull_meV_per_atom": 96, "cohesive_energy_eV_per_atom": 2.3, "band_gap_eV": 0.0, "states_at_fermi_level_per_eV_per_atom": 0.44, "unenhanced_sommerfeld_coefficient_mJ_per_K2_per_mol_of_atoms": 1.04, "density_g_per_cm3": 7.53, "volume_Å3_per_atom": 27.12, "magnetic_order": "none", "formation_energy_with_spin_orbit_eV_per_atom": 0.017, "band_gap_with_spin_orbit_eV": 0.0, "states_at_fermi_level_with_spin_orbit_per_eV_per_atom": 0.48, "dimensions_of_bonding": 3, "is_polar": false, "nearest_neighbours_Å": {"In–In": 3.22, "Mg–In": 3.22, "In–Bi": 3.25}, "neighbours": {"Mg": "12 In (4 at 3.22 and 8 at 3.29 Å) [cuboctahedron]", "In1": "4 Mg at 3.22 Å and 8 In at 3.29 Å [cuboctahedron]", "In2": "8 In (4 at 3.22 and 4 at 3.36 Å) and 4 Bi at 3.73 Å [cuboctahedron]", "In3": "4 Bi at 3.25 Å and 4 In at 3.36 Å", "In4": "6 In (4 at 3.22 and 2 at 3.29 Å), 2 Mg at 3.29 Å and 2 Bi at 3.40 Å", "Bi": "12 In (4 at 3.25, 4 at 3.40 and 4 at 3.73 Å) [distorted cuboctahedron]"}, "lowest_mixture_of_other_formulas": [{"formula": "In", "space_group": "Cmce", "share_of_atoms": 0.639, "formation_energy_eV_per_atom": -0.019, "lies_below_the_elements_reference": true, "structure_is_by_analogy": true}, {"formula": "InBi", "space_group": "F-43m", "share_of_atoms": 0.222, "formation_energy_eV_per_atom": -0.087, "structure_is_from": "the Materials Project"}, {"formula": "Mg3Bi2", "space_group": "Ia-3", "share_of_atoms": 0.139, "formation_energy_eV_per_atom": -0.324, "structure_is_from": "the Materials Project"}], "energy_above_that_mixture_meV_per_atom": 96}, "structure": {"cell": {"a": 4.548, "c": 15.736}, "sites": [["Mg", "1a", 0, 0, 0], ["In", "1c", 0.5, 0.5, 0], ["In", "2e", 0, 0.5, 0.5], ["In", "2h", 0.5, 0.5, 0.3431], ["In", "4i", 0, 0.5, 0.1512], ["Bi", "2g", 0, 0, 0.3119]], "relaxed_in": "r²SCAN", "before_relaxation": {"source": "a calculated one from the Alexandria database", "space_group": "P4/mmm", "cell": {"a": 4.701, "c": 15.047}, "sites": [["Mg", "1a", 0, 0, 0], ["In", "1c", 0.5, 0.5, 0], ["In", "2e", 0, 0.5, 0.5], ["In", "2h", 0.5, 0.5, 0.3328], ["In", "4i", 0, 0.5, 0.1569], ["Bi", "2g", 0, 0, 0.3246]]}}, "notes_on_the_results": {"notes": ["The values with spin–orbit coupling rest on a further run, with no atom moved. All the others leave it out. The coupling's change in the states at the Fermi level is only rough, above all near a band's edge, since its tetrahedra aren't corrected for the bands' curvature.", "The InBi in the mixture lies 63 meV per atom below a measured form, which is in space group P4/nmm (COD 9008957).", "No lower state came from starting with parallel or opposed spins."]}, "run_times": {"relaxation_and_ground_state": ["The learned potential PET-MAD, first guess at the structure, which DFT may not use (12 atoms): 10 s on 4 vCPUs (Intel Xeon).", "r²SCAN single point, 5 runs (12 atoms): from 13 s (128 k-points, light settings) to 26 s (128 k-points, spin-polarised, light settings) on 4 vCPUs (AMD EPYC), summing to 99 s.", "r²SCAN single point, 5 runs (24 atoms, 64 k-points, spin-polarised, light settings): 12 to 17 s each on 16 vCPUs (AMD EPYC), summing to 69 s.", "r²SCAN relaxation, 2 runs (12 atoms, 7 steps): 15 s (128 k-points) and 23 s (288 k-points) on 16 vCPUs (AMD EPYC).", "r²SCAN single point with band energies (12 atoms, 144 k-points, bands at 85 k-points): 10 s on 16 vCPUs (AMD EPYC).", "r²SCAN single point with density of states (12 atoms, 98 k-points, 784-point k-mesh for the density of states): 9 s on 16 vCPUs (AMD EPYC).", "r²SCAN+SOC single point with density of states (12 atoms, 98 k-points, 784-point k-mesh for the density of states): 30 s on 16 vCPUs (AMD EPYC).", "Together these used 49 vCPU-minutes."]}}